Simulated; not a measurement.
{"formula": "CaZn2N2", "space_group": "P-3m1", "property": "a U for most anions' p and metals' d shells, and the gap", "method": {"name": "ACBN0, starting from the crystal as relaxed in r²SCAN", "program": "Octopus 16.4; Quantum ESPRESSO 7.5", "run_in": "PBEsol+U by ACBN0", "as_run": ["Octopus calculated a U, less its J, for each shell below, from its own orbitals and occupations by ACBN0, self-consistently in PBEsol, without spin or spin–orbit coupling and with no atom moved."], "by_quantity": ["band gap: PBEsol with ACBN0's U's"], "in_general": "ACBN0 gives most anions' p shells and most metals' filled or filling d shells a U, from their Hartree–Fock energy, self-consistently in PBEsol without spin–orbit coupling. Its orbitals aren't orthogonalised, which can change gaps by 1 eV. A magnet starts from its ground state's order, and its orbitals' states aren't searched. On 67 crystals, four magnetic, our tests missed measured gaps by 0.5 eV on average, and by up to 2.4. Octopus calculates the U's and the bands, and Quantum ESPRESSO checks the gap with the same U's. Our own scripts read the gaps from them."}, "notes": ["Octopus calculated a U, less its J, for each shell below, from its own orbitals and occupations by ACBN0, self-consistently in PBEsol, without spin or spin–orbit coupling and with no atom moved.", "Hubbard U: Zn 3d 14.51 and N 2p 5.17 eV. No other shell gets one. A state counts towards a U by its share on that shell, so the U is smaller, often by half, where the shell's band mixes with another.", "The band edges were sought on the k-mesh, and at the ground state's own edges and nearest valleys."], "structure": {"cell": {"a": 3.44, "c": 5.977}, "sites": [["Ca", "1a", 0, 0, 0], ["Zn", "2d", "1/3", "2/3", 0.3617], ["N", "2d", "1/3", "2/3", 0.7387]], "relaxed_in": "r²SCAN", "starting_structure": "a calculated one from the Materials Project"}, "values": {"band_gap_by_ACBN0_in_eV": 2.07, "mean_U_of_the_most_electronegative_anion's_p_shell_by_ACBN0_in_eV": 5.2}, "notes_on_the_results": {"notes": ["Band gap: those U's give 2.07 eV (Quantum ESPRESSO, which checks it, gives 2.10 eV). It is direct. In plain PBEsol, on the same structure, the gap is 0.72 eV."]}, "run_times": {"this_calculation": ["Octopus, PBEsol ACBN0 self-consistent DFT+U ground state with a second run without U (5 atoms, 4×4×4 k-mesh, 20×20×36 real-space grid): 4.7 min on 16 vCPUs (Intel Xeon)."]}}